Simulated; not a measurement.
{"formula": "PrSn2", "space_group": "Cmmm", "property": "plasma frequency and Fermi velocity", "method": {"name": "r²SCAN", "program": "Our DFT code and BoltzTraP2 26.3.1", "known_error": "In our tests on 28 metals, its plasma frequencies missed the measured ones by 13% in the median and were mostly too high, most of all in the magnets Fe and FeSn, at 1.7 and 2.6 times the measured."}, "notes": ["BoltzTraP2 interpolated the bands from 528 irreducible k-points. The sums over the Fermi surface are at 300 K, without spin–orbit coupling. The plasma frequency is Drude's, unscreened. All electrons are taken to have one mean free path λ, which isn't calculated. Correlations that make electrons heavier are left out.", "The remaining notes are on the crystal's structure and ground state.", "Pr is calculated as trivalent, with its 4f electrons held in the core, so their moment and levels are left out. Its PAW file is pslibrary's, regenerated with an added f projector that was set by agreement with VASP.", "The ground state's values with spin–orbit coupling are our DFT code's without it, plus the changes that VASP finds in r²SCAN, since our DFT code can't add it with our PAW files that hold 4f electrons in the core."], "values": {"plasma_frequency_eV": 4.29, "rms_fermi_velocity_1e5_m_per_s": 6.98, "resistivity_times_mean_free_path_1e-16_ohm_m2": 19.9, "lowest_plasma_frequency_eV": 3.56, "highest_plasma_frequency_eV": 4.7, "resistivity_times_mean_free_path_along_best_axis_1e-16_ohm_m2": 16.7, "resistivity_times_mean_free_path_along_worst_axis_1e-16_ohm_m2": 26.7}, "structure": {"cell": {"a": 4.484, "b": 16.769, "c": 4.571}, "sites": [["Pr", "4i", 0, 0.3574, 0], ["Sn", "2a", 0, 0, 0], ["Sn", "2c", 0.5, 0, 0.5], ["Sn", "4j", 0, 0.1912, 0.5]], "relaxed_in": "r²SCAN", "starting_structure": "a calculated one from the Materials Project"}, "ground_state": {"method": "r²SCAN", "program": "our DFT code", "energy_above_hull_meV_per_atom": 0, "magnetic_order_without_4f_moments": "none"}, "notes_on_the_results": {"notes": ["The plasma frequency is 4.70 eV along a, 4.53 along c and 3.56 along b, with a root mean square of 4.29. On their own k-mesh, these sums have 0.42 states per eV and atom at the Fermi level.", "The resistivity times λ is 16.7 × 10⁻¹⁶ Ω m² along a, 18.7 along c and 26.7 along b, with a harmonic mean of 19.9."]}, "run_times": {"this_property": ["Our DFT code, r²SCAN single point with band energies (6 atoms, 280 k-points, bands at 96 k-points): 16 s on 4 vCPUs (AMD EPYC).", "Our DFT code, r²SCAN single point with band energies, 4 runs (6 atoms, 280 k-points): from 9 s (bands at 528 k-points) to 18 s (bands at 204 k-points) on 16 vCPUs (AMD EPYC), summing to 47 s.", "BoltzTraP2, band interpolation and Boltzmann transport, 3 runs (6 atoms): from 4 s (4 bands, 96 irreducible k-points) to 6 s (4 bands, 528 irreducible k-points) on 4 vCPUs (AMD EPYC), summing to 14 s.", "Together these used 15 vCPU-minutes."]}}